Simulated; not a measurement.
{"formula": "FeV2O6", "space_group": "C2/m", "property": "magnetic ground state among collinear orders", "method": {"name": "r²SCAN+U (U = 2.5 eV on Fe and 1 eV on V)", "program": "dft", "known_error": "On oxides and halides with a U in our tests, it told rightly whether a magnet has a net moment or is an antiferromagnet in 158 of 184, missed measured ordered moments by 0.3 μB on average, and gave an order to 10 of 11 that really have none. Its competing phases and elements may have used any of our builds. Put on one zero, their energies agreed within 0.13 meV per atom in nine of ten, but about one magnetic run in fifty ended in another state."}, "notes": ["The moments are spins alone, and a site's is that within a sphere whose radius is about 0.4 of its atom's shortest bond.", "In our tests on oxides, the gap in r²SCAN with a U missed measured ones by 0.5 eV on average, and was about as often too wide as too narrow."], "caution": "Some of these results are doubtful; see the notes after them.", "values": {"magnetic_order": "antiferromagnetic", "kind_of_order_is_decided_in_this_method": false, "net_moment_μB_per_formula_unit": 0.0, "site_moments_μB": {"Fe": [3.37, -3.37], "V": [0.08, -0.08]}, "list_of_orders": [{"order": "the ground state's order (spins opposed in none of the Fe–Fe pairs at 3.49 Å, none at 4.97 Å and all at 6.70 Å)", "energy_meV_per_magnetic_atom": -0.4}, {"order": "parallel spins", "energy_meV_per_magnetic_atom": 0}, {"order": "spins opposed in half of the Fe–Fe pairs at 3.49 Å, 1/4 at 4.97 Å and all at 6.70 Å", "energy_meV_per_magnetic_atom": 0.4}, {"order": "spins opposed in none of the Fe–Fe pairs at 3.49 Å, all at 4.97 Å and all at 6.70 Å", "energy_meV_per_magnetic_atom": 1.5}, {"order": "spins opposed in all of the Fe–Fe pairs at 3.49 Å, half at 4.97 Å and all at 6.70 Å", "energy_meV_per_magnetic_atom": 1.5}]}, "structure": {"cell": {"a": 9.302, "b": 3.493, "c": 6.699, "beta": 110.43}, "sites": [["Fe", "2a", 0, 0, 0], ["V", "4i", 0.1973, 0, 0.6592], ["O", "4i", 0.0398, 0, 0.7256], ["O", "4i", 0.3049, 0, 0.4327], ["O", "4i", 0.3466, 0, 0.886]], "relaxed_in": "r²SCAN+U (U = 2.5 eV on Fe and 1 eV on V)", "starting_structure": "a calculated one from the Alexandria database"}, "ground_state": {"method": "r²SCAN+U", "program": "dft", "energy_above_hull_meV_per_atom": 13}, "notes_on_the_results": {"notes": ["By their coarse meshes of k-points, the list's energies can be several meV off.", "The magnetic order is undecided, since the lowest states are too close to rank with confidence. One of them has a net moment of 4.0 μB per formula unit, and the values are for another. Spins are parallel out to 4.97 Å, and opposed in all of the Fe–Fe pairs at 6.70 Å and in all at 6.91 Å. The spins form alternating (001) layers, 6.3 Å apart.", "This is the lowest state found from 13 collinear starts. The list's distances and energies, per Fe, are from rougher runs with fewer k-points, on the structure relaxed from parallel spins. With the full k-points, and relaxed only where that promised a gain, this state lies 0.4 meV per Fe below parallel spins. Relaxing this order promised next to no gain, so its structure is the one to which the parallel start relaxed. The list leaves out further states, from +1.5 up.", "The electrons with a U may settle in several states, and this is the lowest that a search found in this cell."]}}